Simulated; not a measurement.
{"material": "Co(0001) on Al-ended Ti₂AlC(0001) (211 MAX structure)", "family": "metal films on ceramics with which they would react", "design": {"metal": "Co(0001)", "substrate": "Ti2AlC(0001):Al"}, "interface": "Co(0001) on Al-ended Ti₂AlC(0001) (211 MAX structure)", "metal_structure": "hcp", "model": "A clean film on a clean face, at 0 K. It is strained to a common cell with at least six of its atoms to a layer, and never to a smaller one or a multiple of that, even where the two lattices match, so it usually meets the face at many different sites. The work of adhesion is the work to part them, or twice the metal's surface energy if that is less. The contact angle follows from it by the Young–Dupré equation.", "method": "r²SCAN+rVV10 with PAW at 450 eV, in the DFT code. The learned potential PET-MAD searched for the face's reconstruction and the film's placing, and DFT relaxed the lowest that it found, with the ceramic's lower half held and the film's outer layers rigid. There is no dipole correction. Each material's crystal and surface energy, and an insulator's band edges, were calculated once beforehand, and aren't among this design's timed runs.", "check_against_measurements": {"summary": "This method failed its check. On 45 pairs that would react, changes in the work of adhesion were 1.3 J/m² from those of liquid drops, mostly read at second hand, where 0.45 was allowed and predicting none gives 0.94. Under half of the large changes had the right sign. The drops' works were divided by 0.78, for temperature. A real drop lies on the products of its reaction, while this film lies on the unreacted crystal. The angle was not scored, and the height and any barrier are unchecked.", "properties": {}}, "known_limit": "The work to part is the strained film's, while the metal's surface energy is the unstrained one. The contact angle, the cap on the work of adhesion and any interface energy therefore mix the two, and may be biased where the strain changes the film's area by over 5%, as it does in this cell. The size of that bias wasn't calculated.", "warnings": ["This face's ending names its highest atoms, or an ionic crystal's highest cation, which needn't make up its whole outer plane.", "The pair was screened for reactions by a potential with no spin, which can miss this metal's."], "caution": "Some of these results are doubtful; see the notes after them.", "work_of_adhesion_J_per_m2": 3.73, "work_to_part_J_per_m2": 3.73, "work_to_part_before_sides_relax_J_per_m2": 3.95, "work_to_part_by_PET_MAD_J_per_m2": 4.58, "given_back_as_sides_relax_J_per_m2": {"film": 0.12, "ceramic": 0.1}, "contact_angle_degrees": 62, "metal_surface_energy_J_per_m2": 2.55, "ceramic_surface_energy_mean_of_both_faces_J_per_m2": 2.33, "first_layer_above_highest_ceramic_atom_angstrom": 2.03, "first_layer_to_nearest_ceramic_atom": {"Co–Al": {"least_angstrom": 2.36, "mean_angstrom": 2.45, "film_atoms": 13, "film_atoms_near_the_least": 13, "near_means_within_angstrom": 0.35}, "Co–Ti": {"least_angstrom": 4.3, "mean_angstrom": 4.46, "film_atoms": 13, "film_atoms_near_the_least": 13, "near_means_within_angstrom": 0.35}, "Co–C": {"least_angstrom": 5.45, "mean_angstrom": 5.6, "film_atoms": 13, "film_atoms_near_the_least": 13, "near_means_within_angstrom": 0.35}}, "in_the_top_angstrom_of_a_cell_of_the_bare_face": "1 Al", "area_angstrom2": 72.5, "film_principal_strains": [0.0295, 0.0295], "angle_as_laid_between_film_shortest_in_plane_bond_and_face_shortest_repeat_degrees": 13.9, "k_mesh": [3, 3, 1], "crystals": ["Ti₂AlC is indexed in P63/mmc, with a = 3.049 Å, c = 13.687 Å, as DFT relaxed it. It started from the Materials Project's entry mp-12990, which PET-MAD relaxed first."], "structure_relaxed_by_PET_MAD": {"cell_angstrom": [[-4.574, -7.923, 0.0], [9.148, 0.0, 0.0], [0.0, 0.0, 30.253]], "elements": ["Al", "Al", "Al", "Al", "Al", "Al", "Al", "Al", "Al", "Ti", "Ti", "Ti", "Ti", "Ti", "Ti", "Ti", "Ti", "Ti", "C", "C", "C", "C", "C", "C", "C", "C", "C", "Ti", "Ti", "Ti", "Ti", "Ti", "Ti", "Ti", "Ti", "Ti", "Al", "Al", "Al", "Al", "Al", "Al", "Al", "Al", "Al", "Ti", "Ti", "Ti", "Ti", "Ti", "Ti", "Ti", "Ti", "Ti", "C", "C", "C", "C", "C", "C", "C", "C", "C", "Ti", "Ti", "Ti", "Ti", "Ti", "Ti", "Ti", "Ti", "Ti", "Co", "Co", "Co", "Co", "Co", "Co", "Co", "Co", "Co", "Co", "Co", "Co", "Co", "Co", "Co", "Co", "Co", "Co", "Co", "Co", "Co", "Co", "Co", "Co", "Co", "Co", "Co", "Co", "Co", "Co", "Co", "Co", "Co", "Co", "Co", "Co", "Co", "Co", "Co", "Co", "Co", "Co", "Co", "Co", "Co", "Co", "Co", "Co", "Co", "Co", "Co", "Co"], "positions_angstrom": [[6.215, -1.677, 16.938], [-0.012, -1.361, 16.979], [3.393, -1.954, 16.976], [4.551, -4.593, 16.99], [-1.703, -4.282, 16.991], [1.163, -4.63, 16.981], [2.914, -6.974, 16.941], [-2.892, -6.956, 16.989], [-0.018, -7.201, 16.941], [7.616, -0.867, 14.605], [1.544, -0.875, 14.647], [4.581, -0.888, 14.603], [6.074, -3.515, 14.629], [-0.024, -3.504, 14.649], [3.036, -3.548, 14.646], [4.572, -6.182, 14.63], [-1.517, -6.149, 14.631], [1.506, -6.174, 14.605], [4.582, -7.928, 13.482], [-1.525, -7.918, 13.486], [1.519, -7.925, 13.454], [7.611, -2.64, 13.486], [1.519, -2.643, 13.516], [4.559, -2.653, 13.48], [6.093, -5.284, 13.49], [-0.009, -5.271, 13.482], [3.045, -5.292, 13.486], [6.091, -1.769, 12.323], [0.001, -1.766, 12.341], [3.038, -1.767, 12.34], [4.567, -4.41, 12.335], [-1.534, -4.399, 12.336], [1.518, -4.397, 12.341], [3.052, -7.045, 12.324], [-3.049, -7.044, 12.335], [-0.009, -7.038, 12.324], [7.624, -0.88, 10.059], [1.525, -0.88, 10.059], [4.574, -0.88, 10.059], [6.099, -3.521, 10.059], [0.0, -3.521, 10.059], [3.049, -3.521, 10.059], [4.574, -6.162, 10.059], [-1.525, -6.162, 10.059], [1.525, -6.162, 10.059], [6.098, -1.761, 7.792], [-0.001, -1.761, 7.792], [3.049, -1.761, 7.792], [4.574, -4.402, 7.792], [-1.525, -4.402, 7.792], [1.524, -4.402, 7.792], [3.049, -7.043, 7.792], [-3.05, -7.043, 7.792], [-0.001, -7.043, 7.792], [9.148, -0.0, 6.618], [3.049, -0.0, 6.618], [6.098, -0.0, 6.618], [7.623, -2.641, 6.618], [1.524, -2.641, 6.618], [4.574, -2.641, 6.618], [6.098, -5.282, 6.618], [-0.001, -5.282, 6.618], [3.049, -5.282, 6.618], [7.623, -0.88, 5.5], [1.524, -0.88, 5.5], [4.574, -0.88, 5.5], [6.098, -3.521, 5.5], [-0.0, -3.521, 5.5], [3.049, -3.521, 5.5], [4.574, -6.162, 5.5], [-1.525, -6.162, 5.5], [1.524, -6.162, 5.5], [7.785, -7.113, 18.953], [5.266, -7.791, 18.956], [7.032, -9.511, 19.057], [1.222, -6.466, 18.87], [2.886, -8.422, 18.87], [4.65, -10.245, 19.07], [-2.672, -11.936, 19.074], [0.361, -8.89, 18.866], [2.205, -10.805, 18.953], [4.062, -12.637, 18.963], [-0.302, -11.265, 18.961], [6.066, -5.287, 18.877], [3.615, -5.851, 18.953], [6.372, -6.698, 20.835], [3.908, -7.317, 20.835], [5.65, -9.128, 20.89], [8.901, -6.132, 20.836], [1.486, -7.924, 20.806], [3.216, -9.769, 20.854], [5.019, -11.635, 20.896], [-0.982, -8.507, 20.85], [0.795, -10.324, 20.836], [2.553, -12.229, 20.836], [-1.645, -10.923, 20.893], [0.106, -12.766, 20.836], [2.215, -5.497, 20.855], [7.817, -7.109, 22.75], [5.354, -7.719, 22.75], [7.114, -9.547, 22.75], [1.132, -6.5, 22.75], [2.891, -8.328, 22.75], [4.651, -10.157, 22.75], [-2.738, -11.985, 22.75], [0.428, -8.938, 22.75], [2.188, -10.766, 22.75], [3.947, -12.594, 22.75], [-0.275, -11.375, 22.75], [6.058, -5.281, 22.75], [3.595, -5.891, 22.75], [6.41, -6.703, 24.753], [3.947, -7.312, 24.753], [5.706, -9.141, 24.753], [8.873, -6.094, 24.753], [1.484, -7.922, 24.753], [3.243, -9.75, 24.753], [5.002, -11.578, 24.753], [-0.979, -8.531, 24.753], [0.78, -10.36, 24.753], [2.539, -12.188, 24.753], [-1.683, -10.969, 24.753], [0.076, -12.797, 24.753], [2.188, -5.484, 24.753]]}, "structure_relaxed_by_DFT": {"cell_angstrom": [[-4.574, -7.923, 0.0], [9.148, 0.0, 0.0], [0.0, 0.0, 30.253]], "elements": ["Al", "Al", "Al", "Al", "Al", "Al", "Al", "Al", "Al", "Ti", "Ti", "Ti", "Ti", "Ti", "Ti", "Ti", "Ti", "Ti", "C", "C", "C", "C", "C", "C", "C", "C", "C", "Ti", "Ti", "Ti", "Ti", "Ti", "Ti", "Ti", "Ti", "Ti", "Al", "Al", "Al", "Al", "Al", "Al", "Al", "Al", "Al", "Ti", "Ti", "Ti", "Ti", "Ti", "Ti", "Ti", "Ti", "Ti", "C", "C", "C", "C", "C", "C", "C", "C", "C", "Ti", "Ti", "Ti", "Ti", "Ti", "Ti", "Ti", "Ti", "Ti", "Co", "Co", "Co", "Co", "Co", "Co", "Co", "Co", "Co", "Co", "Co", "Co", "Co", "Co", "Co", "Co", "Co", "Co", "Co", "Co", "Co", "Co", "Co", "Co", "Co", "Co", "Co", "Co", "Co", "Co", "Co", "Co", "Co", "Co", "Co", "Co", "Co", "Co", "Co", "Co", "Co", "Co", "Co", "Co", "Co", "Co", "Co", "Co", "Co", "Co", "Co", "Co"], "positions_angstrom": [[6.214, -1.683, 16.89], [-0.012, -1.361, 16.931], [3.394, -1.94, 16.929], [4.575, -4.555, 16.923], [-1.674, -4.315, 16.924], [1.179, -4.624, 16.932], [2.926, -6.974, 16.892], [-2.916, -6.96, 16.922], [-0.01, -7.186, 16.891], [7.617, -0.866, 14.609], [1.545, -0.872, 14.645], [4.586, -0.882, 14.608], [6.079, -3.513, 14.63], [-0.018, -3.505, 14.646], [3.043, -3.542, 14.646], [4.576, -6.179, 14.631], [-1.512, -6.149, 14.631], [1.514, -6.173, 14.609], [4.584, -7.926, 13.479], [-1.52, -7.918, 13.483], [1.523, -7.922, 13.454], [7.616, -2.636, 13.484], [1.523, -2.64, 13.511], [4.562, -2.648, 13.479], [6.097, -5.281, 13.484], [-0.003, -5.268, 13.48], [3.047, -5.288, 13.484], [6.094, -1.765, 12.327], [0.004, -1.763, 12.342], [3.042, -1.763, 12.342], [4.57, -4.406, 12.339], [-1.529, -4.396, 12.339], [1.523, -4.394, 12.343], [3.054, -7.042, 12.327], [-3.045, -7.041, 12.339], [-0.004, -7.036, 12.327], [7.624, -0.88, 10.059], [1.525, -0.88, 10.059], [4.574, -0.88, 10.059], [6.099, -3.521, 10.059], [0.0, -3.521, 10.059], [3.049, -3.521, 10.059], [4.574, -6.162, 10.059], [-1.525, -6.162, 10.059], [1.525, -6.162, 10.059], [6.098, -1.761, 7.792], [-0.001, -1.761, 7.792], [3.049, -1.761, 7.792], [4.574, -4.402, 7.792], [-1.525, -4.402, 7.792], [1.524, -4.402, 7.792], [3.049, -7.043, 7.792], [-3.05, -7.043, 7.792], [-0.001, -7.043, 7.792], [9.148, -0.0, 6.618], [3.049, -0.0, 6.618], [6.098, -0.0, 6.618], [7.623, -2.641, 6.618], [1.524, -2.641, 6.618], [4.574, -2.641, 6.618], [6.098, -5.282, 6.618], [-0.001, -5.282, 6.618], [3.049, -5.282, 6.618], [7.623, -0.88, 5.5], [1.524, -0.88, 5.5], [4.574, -0.88, 5.5], [6.098, -3.521, 5.5], [-0.0, -3.521, 5.5], [3.049, -3.521, 5.5], [4.574, -6.162, 5.5], [-1.525, -6.162, 5.5], [1.524, -6.162, 5.5], [7.782, -7.039, 18.953], [5.272, -7.793, 18.978], [6.99, -9.442, 19.042], [1.258, -6.446, 18.892], [2.902, -8.444, 18.892], [4.639, -10.317, 19.052], [-2.58, -11.911, 19.055], [0.348, -8.873, 18.89], [2.167, -10.849, 18.955], [4.086, -12.632, 18.983], [-0.294, -11.249, 18.981], [6.076, -5.279, 18.934], [3.694, -5.863, 18.954], [6.383, -6.719, 20.887], [3.907, -7.311, 20.882], [5.652, -9.149, 20.958], [8.919, -6.134, 20.885], [1.497, -7.919, 20.831], [3.229, -9.755, 20.897], [5.059, -11.624, 20.964], [-0.962, -8.504, 20.893], [0.815, -10.308, 20.883], [2.592, -12.212, 20.888], [-1.648, -10.898, 20.962], [0.098, -12.746, 20.888], [2.221, -5.494, 20.897], [7.828, -7.105, 22.919], [5.366, -7.714, 22.919], [7.125, -9.542, 22.919], [1.143, -6.495, 22.919], [2.902, -8.324, 22.919], [4.662, -10.152, 22.919], [-2.727, -11.98, 22.919], [0.44, -8.933, 22.919], [2.199, -10.761, 22.919], [3.958, -12.59, 22.919], [-0.264, -11.371, 22.919], [6.069, -5.276, 22.919], [3.606, -5.886, 22.919], [6.421, -6.698, 24.922], [3.958, -7.308, 24.922], [5.717, -9.136, 24.922], [8.884, -6.089, 24.922], [1.495, -7.917, 24.922], [3.254, -9.746, 24.922], [5.014, -11.574, 24.922], [-0.968, -8.527, 24.922], [0.791, -10.355, 24.922], [2.551, -12.183, 24.922], [-1.672, -10.964, 24.922], [0.088, -12.793, 24.922], [2.199, -5.48, 24.922]]}, "notes_on_the_results": {"warnings": ["Some of the ceramic's atoms have moments in the joined cell, so its bare slab was relaxed with spin too, from those moments. That lowered it by 0.38 J/m², with moments that ended at up to 0.42 μB. The work to part allows for this, though only roughly, since the two cells' moments needn't be arranged alike. The ceramic's surface energy doesn't.", "By PET-MAD's energies of known phases, these two would react, by 0.32 eV an atom. This is their contact before any new phase has grown."]}, "run_times": ["search of a film's placings with PET-MAD (124 atoms): 63 s on 16 vCPUs (Intel Xeon).", "r²SCAN+rVV10 relaxation of a slab (124 atoms): 400 s on 60 vCPUs (AMD EPYC).", "r²SCAN+rVV10 relaxation of a slab, 5 runs (52 to 72 atoms): 47 to 620 s each on 16 vCPUs (AMD EPYC, Intel Xeon)."]}